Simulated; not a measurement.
{"step": "a step that breaks Si103–O105, O109–Hf138, O144–H239 and Hf182–F238 and forms Si103–F238, O105–H239 and O144–Hf182, which the search gave in place of Hf–O + HF → Hf–F + H–O", "site": "one of the stack's own Hf–O bonds", "place": "1.7 Å into the amorphous HfO₂ from interface 1, the upper (001) face of Si under HfO₂", "stack": "HfO₂ on Si(001)", "model": "The clean cell has 237 atoms and is 10.9 × 10.9 Å in the plane. It repeats 17 Å of Si and 14 Å of amorphous HfO₂, with no vacuum. The cell is a periodic stack of 17 Å of Si(001), at its own r²SCAN lattice in the plane, and 14 Å of amorphous HfO₂, of about 10.0 g/cm³. The channel's two faces have 24 Si–O and 4 Si–H bonds, and 2 Si–Si between their own atoms. The film has just enough oxygen to close every shell. The learned potentials NEP89 and PET-MAD melted the film and cooled it over about 160 ps, with restraints that kept the faces' chosen bonds, the layers and a small dipole, and kept it from crystallising. It was chosen from several such quenches for a clean gap and a weak field in the channel, in r²SCAN. r²SCAN made and undid 24 defects in it, to let it settle, and relaxed its atoms and its period. A real interface has many local structures, and this is only one model.", "method": "Plane-wave PAW DFT in our DFT code, with waves that fade out about a cutoff of 510 eV and end at 561, the one k-point (¼, ¼, ¼) and 0.01 eV of Gaussian smearing. A model of springs sketched routes for this step, with its possible partners and the sides from which they meet. PET-MAD and another learned potential followed those, and proposed 2 routes. The meta-GGA r²SCAN took a single point at each one's top, and relaxed the ends of each, with all atoms free in a fixed lattice. It ran a climbing-image nudged elastic band of five inner images on 2 of them, and the one with about the lowest top is given, with a preference for the named bonds and for low ends. The screened hybrid HSE06 then relaxed that route's ends and band again. The values in the double range-separated hybrid HISS are single points on HSE06's structures. The values in r²SCAN+rVV10 and the GGA RPBE are single points on r²SCAN's structures. The periodic images of each stage's fitted dipole are removed by this study's own model of layered dielectrics. Every functional's start, top and end were solved with a search for lower electronic states. This is one step at one site of one model, and another mechanism can be lower. The energies have no vibrations, tunnelling or temperature.", "known_errors": "Against 10 measured activation energies of H₂'s reaction with dangling bonds and of the H's loss, with zero-point terms, HSE06 was 0.35 eV off on average (16% of their size). That missed our marks, but beat predicting no change between like cases. The others' mean misses were: HISS 0.36 eV (17%), r²SCAN 0.39 eV (18%). At the Si and Ge of a channel, its barriers counted from H₂ in the gas were on average 0.33 eV too low (21%), and its energies to free an H atom 0.48 eV too high (18%). Some of the measured barriers count from H₂ dissolved in the oxide, which could move that first error by 0.1 eV (6%) either way. Those are all in Si, SiGe, SiC or SiO₂, and no other material's, passivant's or step's energy was checked. In 162 cases drawn at random, a wider search from another seed found a top over 0.1 eV lower in r²SCAN for 11, by up to 1.05 eV (65% of its barrier). In 124 cases, VASP's r²SCAN barrier on the same structures differed by 0.01 eV on average (0.9%).", "notes": ["The path was begun for the named step, so a more direct one between these ends can be much lower.", "In HSE06 and r²SCAN the step between the relaxed ends differs from its name, as Si103–O105 also breaks, O144–H239 also breaks, F238–H239 is parted at both ends and Si103–F238 also forms.", "In HSE06 and r²SCAN no part of the molecule ends on the bond's own Hf138.", "In r²SCAN the program warned that an end may lie above its minimum, which would make the barrier from it too low."], "conventions": "The reaction energy is the end's less the start's. Each is this route's own local minimum, with the reactants or the products side by side, and their lowest form can lie well under it. Atoms keep their numbers in the clean stack, but for added ones and the site's own H, which follow those, and z runs across the layers. Each near atom is given in one periodic image, so a bond may cross the cell's edge. An IAO charge is an atom's charge in our DFT code's intrinsic atomic orbitals.", "bonds_in_HSE06": {"broken": ["Si103–O105", "O109–Hf138", "O144–H239", "Hf182–F238"], "formed": ["Si103–F238", "O105–H239", "O144–Hf182"]}, "barrier_eV": {"HSE06": 2.44, "HISS": 2.61, "r²SCAN": 2.43, "r²SCAN+rVV10": 2.4, "RPBE": 2.25}, "reverse_barrier_eV": {"HSE06": 0.99, "HISS": 1.09, "r²SCAN": 0.94, "r²SCAN+rVV10": 0.89, "RPBE": 0.84}, "reaction_energy_eV": {"HSE06": 1.45, "HISS": 1.53, "r²SCAN": 1.49, "r²SCAN+rVV10": 1.5, "RPBE": 1.4}, "eV over the neutral site alone and HF in the gas": {"start": {"HSE06": -0.62, "HISS": -0.75, "r²SCAN": -0.88, "r²SCAN+rVV10": -1.07, "RPBE": -0.09}, "top": {"HSE06": 1.82, "HISS": 1.87, "r²SCAN": 1.55, "r²SCAN+rVV10": 1.32, "RPBE": 2.16}, "end": {"HSE06": 0.83, "HISS": 0.78, "r²SCAN": 0.61, "r²SCAN+rVV10": 0.43, "RPBE": 1.32}}, "agreement_of_the_functionals": {"spread_of_the_barrier": "0.36 eV, or 15% of HSE06's barrier", "all_give_the_reaction_energy_one_sign": true}, "paths": {"HSE06": {"distance_along_it_angstrom": [0.0, 1.75, 3.54, 4.34, 6.17, 8.26, 9.96], "uncorrected_energy_eV": [0.0, 0.22, 0.92, 1.15, 2.45, 1.52, 1.44], "lengths_angstrom": {"Si103–O105": [1.7, 1.68, 1.72, 1.75, 1.95, 2.77, 2.93], "Si103–F238": [3.77, 3.54, 3.11, 2.73, 1.72, 1.65, 1.65], "O105–Hf138": [2.72, 2.93, 3.13, 3.13, 3.4, 2.44, 2.36], "O105–H239": [3.07, 2.92, 1.56, 1.43, 0.96, 0.97, 0.97], "O109–Hf138": [2.72, 2.79, 2.92, 3.18, 3.29, 3.48, 3.56], "Hf138–F238": [3.66, 3.76, 3.71, 3.61, 3.71, 3.48, 3.43], "O144–Hf182": [3.08, 2.68, 2.27, 2.24, 2.24, 2.22, 2.3], "O144–H239": [1.01, 1.01, 2.42, 2.52, 2.83, 4.13, 4.18], "Hf182–F238": [2.09, 2.1, 2.42, 2.65, 3.1, 3.56, 3.83], "F238–H239": [1.38, 1.4, 0.97, 0.98, 2.1, 3.16, 3.15]}}, "r²SCAN": {"distance_along_it_angstrom": [0.0, 1.58, 3.19, 4.4, 5.91, 7.84, 9.62], "uncorrected_energy_eV": [0.0, 0.14, 0.9, 1.59, 2.44, 1.57, 1.48], "lengths_angstrom": {"Si103–O105": [1.71, 1.69, 1.71, 1.83, 1.94, 2.56, 2.88], "Si103–F238": [3.72, 3.58, 3.13, 2.45, 1.73, 1.66, 1.65], "O105–Hf138": [2.66, 2.82, 3.03, 3.06, 3.37, 2.52, 2.35], "O105–H239": [3.03, 2.92, 1.8, 1.17, 0.96, 0.97, 0.97], "O109–Hf138": [2.69, 2.72, 2.88, 3.26, 3.25, 3.36, 3.52], "Hf138–F238": [3.64, 3.74, 3.73, 3.54, 3.69, 3.48, 3.4], "O144–Hf182": [3.1, 2.8, 2.3, 2.24, 2.25, 2.23, 2.31], "O144–H239": [1.01, 1.01, 2.11, 2.51, 2.79, 4.12, 4.17], "Hf182–F238": [2.09, 2.09, 2.39, 2.56, 3.05, 3.43, 3.77], "F238–H239": [1.39, 1.41, 0.95, 1.19, 2.1, 3.19, 3.17]}}}, "hydrogen's_vibrations_in_r²SCAN": {"moving_atoms_with_all_others_held": ["H239"], "harmonic_modes_per_cm": {"start": [1100, 1103, 2727], "top": ["466i", 994, 3649], "end": [618, 1035, 3443]}, "zero_point_energy_to_add_eV": {"barrier": {"H": -0.018, "D": -0.013}, "reverse_barrier": {"H": -0.028, "D": -0.02}, "reaction_energy": {"H": 0.01, "D": 0.007}}}, "rates": {"about": "Estimates as (kT/h) exp(−barrier/kT), with any zero-point term above, and with no entropy or tunnelling. They are for atoms that already lie as at that end, so the supply of a reactant isn't in them. A barrier under 0.15 eV has none, nor has a path with no top between its ends, or an end that is held or that lies over a dip. The isotope ratio is from the harmonic partition functions of the modes above. An error of 0.1 eV is a factor of 18 at 125 °C, and of 6 at 400 °C.", "forward at 125 °C": {"log10_per_second": {"HSE06": -17.7, "HISS": -19.9, "r²SCAN": -17.6, "r²SCAN+rVV10": -17.2, "RPBE": -15.3}, "spread_in_decades": 4.6, "rate_over_that_with_D_for_every_moving_H": 1.2}, "forward at 400 °C": {"log10_per_second": {"HSE06": -5.0, "HISS": -6.3, "r²SCAN": -4.9, "r²SCAN+rVV10": -4.7, "RPBE": -3.6}, "spread_in_decades": 2.7, "rate_over_that_with_D_for_every_moving_H": 1.2}, "reverse at 125 °C": {"log10_per_second": {"HSE06": 0.7, "HISS": -0.5, "r²SCAN": 1.4, "r²SCAN+rVV10": 2.0, "RPBE": 2.6}, "spread_in_decades": 3.1, "rate_over_that_with_D_for_every_moving_H": 1.4}, "reverse at 400 °C": {"log10_per_second": {"HSE06": 5.9, "HISS": 5.2, "r²SCAN": 6.3, "r²SCAN+rVV10": 6.7, "RPBE": 7.1}, "spread_in_decades": 1.9, "rate_over_that_with_D_for_every_moving_H": 1.4}}, "electrons_in_HSE06": {"gap of Si, eV": 1.13, "start": {"iao_charges": {"F238": -0.56, "H239": 0.38, "O105": -0.88, "Hf138": 1.54}}, "top": {"iao_charges": {"F238": -0.59, "H239": 0.37, "O105": -0.73, "Hf138": 1.42}}, "end": {"iao_charges": {"F238": -0.55, "H239": 0.39, "O105": -0.77, "Hf138": 1.51}}}, "ends_in_HSE06": {"start": [{"atom": "F238", "bonds_angstrom": {"Hf182": 2.094}}, {"atom": "H239", "bonds_angstrom": {"O144": 1.005}}, {"atom": "O105", "bonds_angstrom": {"Si98": 1.69, "Si103": 1.702, "Hf138": 2.716}, "bond_angles_degrees": [101.8, 120.0, 137.8]}, {"atom": "Hf138", "bonds_angstrom": {"O177": 1.971, "O200": 2.045, "O226": 2.052, "O144": 2.07, "O214": 2.227, "O189": 2.67, "O105": 2.716, "O109": 2.722}}], "end": [{"atom": "F238", "bonds_angstrom": {"Si103": 1.646}}, {"atom": "H239", "bonds_angstrom": {"O105": 0.971}}, {"atom": "O105", "bonds_angstrom": {"H239": 0.971, "Si98": 1.735, "Hf138": 2.358}, "bond_angles_degrees": [102.4, 112.9, 130.2]}, {"atom": "Hf138", "bonds_angstrom": {"O177": 2.027, "O144": 2.044, "O200": 2.05, "O226": 2.178, "O214": 2.195, "O189": 2.325, "O105": 2.358}}]}, "near_atoms_in_HSE06_angstrom": {"start": {"H239": [-1.86, 1.25, 1.61], "O105": [0.06, 0.34, -0.61], "F238": [-1.7, 2.56, 1.19], "Si98": [-1.04, -0.72, -1.33], "Si103": [1.14, 1.56, -1.1], "O109": [-1.58, -1.47, 0.02], "Hf138": [0.09, -0.55, 1.96], "O177": [2.05, -0.52, 1.78], "O144": [-1.76, 0.37, 2.09], "O114": [1.75, 2.16, 0.3], "O226": [0.46, -2.56, 1.79], "O214": [0.67, 1.45, 2.75], "Si93": [2.61, 0.4, -2.61], "O107": [2.68, -2.5, -0.92], "Si90": [0.01, -2.33, -2.68], "O189": [-1.98, -1.9, 2.98], "Si89": [-2.65, 0.45, -2.68], "Si102": [3.72, -1.32, -1.45], "Hf182": [-0.67, 3.14, 2.91], "Si92": [-0.08, 3.08, -2.57], "Si101": [1.6, -3.62, -1.47], "O110": [-4.14, 1.68, -0.04], "O192": [0.0, 4.41, 1.38], "O200": [-0.03, -0.73, 4.0], "Hf171": [-2.35, 0.09, 4.11], "Si100": [-2.01, 3.99, -1.53], "H111": [-1.77, 4.54, -0.19], "O149": [-3.56, 1.65, 3.3], "Hf146": [-4.78, 1.23, 1.77], "O210": [-2.48, 4.08, 3.45]}, "top, those over 0.1 Å from the start": {"H239": [0.0, 0.0, 0.0], "O105": [0.19, 0.0, -0.94], "F238": [-0.53, 2.03, -0.1], "Si98": [-1.21, -0.9, -1.55], "Si103": [0.93, 1.8, -0.98], "O109": [-1.73, -1.46, -0.12], "Hf138": [0.19, -0.61, 2.41], "O177": [1.93, -0.33, 1.55], "O144": [-1.36, 0.74, 2.37], "O114": [1.82, 2.23, 0.38], "O226": [0.58, -2.68, 1.98], "O214": [0.89, 1.36, 3.1], "Si93": [2.49, 0.53, -2.52], "Si90": [-0.03, -2.44, -2.8], "O189": [-1.74, -1.74, 2.9], "Si89": [-2.71, 0.5, -2.76], "Si102": [3.61, -1.26, -1.43], "Hf182": [-0.71, 2.81, 2.89], "Si92": [-0.1, 3.2, -2.66], "O110": [-4.03, 1.77, 0.01], "O192": [-0.08, 4.22, 1.45], "O200": [0.46, -1.02, 4.34], "O210": [-2.46, 3.95, 3.39]}, "end, those over 0.1 Å from the start": {"H239": [0.91, -1.26, -0.38], "O105": [0.12, -0.7, -0.26], "F238": [-0.43, 1.58, -0.62], "Si98": [-1.14, -1.04, -1.4], "Si103": [1.09, 1.93, -1.12], "O109": [-2.17, -1.74, -0.39], "Hf138": [0.04, -0.46, 2.09], "O177": [2.05, -0.63, 1.88], "O144": [-1.46, 0.91, 2.29], "O214": [0.86, 1.41, 2.89], "Si93": [2.44, 0.45, -2.57], "O107": [2.47, -2.42, -0.93], "Si90": [-0.04, -2.48, -2.83], "O189": [-1.85, -1.63, 2.79], "Si89": [-2.54, 0.48, -2.68], "Si102": [3.58, -1.27, -1.44], "Hf182": [-0.64, 2.96, 2.94], "Si92": [-0.03, 3.32, -2.71], "Si101": [1.53, -3.69, -1.51], "O110": [-3.98, 1.8, 0.02], "O192": [-0.08, 4.25, 1.4], "O200": [0.12, -0.8, 4.11], "Si100": [-2.01, 4.06, -1.61], "O210": [-2.45, 3.98, 3.4]}}, "other_routes_in_r²SCAN": ["Its top lies 0.23 eV over the given one's, and in it Si103–O105 also breaks, O114–H239 also breaks, F238–H239 doesn't change as named and Si103–F238 also forms."], "run_times": ["r²SCAN relaxation in our DFT code (237 atoms): 120 s on 16 vCPUs (AMD EPYC).", "r²SCAN single point with a search for lower states in our DFT code, 4 runs (237 to 239 atoms): 243 to 654 s each on 16 vCPUs (AMD EPYC, Intel Xeon).", "sketches of the reaction's routes from a model of springs: 4 s on 2 vCPUs (AMD EPYC).", "searches for saddles and their ends with a learned potential, and not DFT (239 atoms): 55 s on one shared H100.", "r²SCAN single point in our DFT code, 2 runs (239 atoms): 57 to 111 s each on 16 vCPUs (AMD EPYC, Intel Xeon).", "r²SCAN relaxation of a reaction's end in our DFT code, 4 runs (239 atoms): 225 to 406 s each on 16 vCPUs (AMD EPYC, Intel Xeon).", "search of the reaction's routes with the learned potential PET-MAD (239 atoms): 487 s on 16 vCPUs (AMD EPYC).", "r²SCAN elastic band in our DFT code, 2 runs (239 atoms): 1,857 to 2,108 s each on 16 vCPUs (AMD EPYC, Intel Xeon).", "HSE06 relaxation in our DFT code (237 atoms): 712 s on 16 vCPUs (AMD EPYC).", "HSE06 single point with a search for lower states in our DFT code, 4 runs (237 to 239 atoms): 1,194 to 3,997 s each on 32 vCPUs (AMD EPYC, AMD EPYC 9755, Intel Xeon).", "HSE06 relaxation of a reaction's end in our DFT code, 2 runs (239 atoms): 739 to 944 s each on 16 vCPUs (AMD EPYC).", "HSE06 elastic band in our DFT code (239 atoms): 5,757 s on 32 vCPUs (AMD EPYC 9755).", "HISS single point with a search for lower states in our DFT code, 4 runs (237 to 239 atoms): 1,365 to 1,757 s each on 32 vCPUs (AMD EPYC).", "RPBE single point with a search for lower states in our DFT code, 4 runs (237 to 239 atoms): 124 to 220 s each on 16 vCPUs (AMD EPYC).", "r²SCAN+rVV10 single point with a search for lower states in our DFT code, 4 runs (237 to 239 atoms): 206 to 274 s each on 16 vCPUs (AMD EPYC, Intel Xeon).", "r²SCAN displacements of hydrogen in our DFT code, 3 runs (239 atoms): 279 to 625 s each on 16 vCPUs (Intel Xeon)."]}